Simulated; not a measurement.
{"formula": "Cu4AuAl", "space_group": "C2/m", "property": "orbital make-up of the electronic states", "method": {"name": "r²SCAN, with Löwdin's projections of the states", "program": "our DFT code", "known_error": "In our tests on 61 crystals, our DFT code and VASP agreed within 0.05 eV on a centre and 1 point on a share nine times in ten, but another choice of orbitals often changes a share by 10 to 60% of itself, and typically moves a centre by 0.1 eV, or by 0.3 for an early metal's d and 0.7 for a metal's p."}, "notes": ["Our DFT code projects the states on free atoms' orbitals, made orthogonal by Löwdin's method, and our own script averages over energy, so counts and shares are approximate.", "A shell's centre is the mean energy of the middle 80% of its filled states, over all its element's atoms, and its marks are the means around their 10% and 90% points. Its count includes its share of the bonds, so a formally empty shell has one too.", "Energies are from the Fermi level, and states are counted down to −12 eV, or −17 for Al 3p. A shell may have gaps between its marks, so its centre is a mean and needn't be a level. Weight in a distant band can pull a mark far out, and the centre too.", "Densities of states are of both spins, and are converged to about 5%, except beside narrow peaks and in dips. Those at the Fermi level are averaged over about 0.1 eV, so beside a steep edge they take in its tail.", "These states are calculated without spin–orbit coupling, which would split Au 5d."], "caution": "Some of these results are doubtful; see the notes after them.", "values": {"filled_shells": {"Cu 3d": {"electrons_per_atom": 9.8, "centre_eV": -3.19, "lower_mark_eV": -4.7, "upper_mark_eV": -2.1}, "Au 5d": {"electrons_per_atom": 9.7, "centre_eV": -5.52, "lower_mark_eV": -6.7, "upper_mark_eV": -2.8}, "Al 3p": {"electrons_per_atom": 2.8, "centre_eV": -4.25, "lower_mark_eV": -7.7, "upper_mark_eV": -0.6}}, "states_at_the_fermi_level_per_eV_per_atom": 0.29, "mean_states_per_eV_per_atom_in_ranges_from_the_fermi_level": {"−1.5 to 0 eV": 0.32, "−0.3 to 0 eV": 0.3, "0 to 0.3 eV": 0.29, "0 to 1.5 eV": 0.26}, "shares_at_the_fermi_level_percent": {"Al 3p": 25, "Cu 3d": 23, "Au 5d": 5, "the rest": 47}, "states_at_the_fermi_level_per_eV_per_atom_of_its_element": {"Cu 3d": 0.099, "Au 5d": 0.087, "Al 3p": 0.45}}, "structure": {"cell": {"a": 8.393, "b": 3.696, "c": 5.298, "beta": 109.02}, "sites": [["Cu", "4i", 0.3256, 0, 0.6573], ["Cu", "4i", 0.3351, 0, 0.1775], ["Au", "2a", 0, 0, 0], ["Al", "2c", 0, 0, 0.5]], "relaxed_in": "r²SCAN", "starting_structure": "a calculated one from the Alexandria database"}, "ground_state": {"method": "r²SCAN", "program": "our DFT code", "energy_above_hull_meV_per_atom": 13, "magnetic_order": "none"}, "notes_on_the_results": {"notes": ["Within 1.5 eV of the Fermi level the density of states, per eV and atom and averaged over about 0.1 eV, is highest (0.40) at the lower end of that range. Within 1.5 eV of the Fermi level it is lowest (0.22) at the upper end of that range.", "The rest of the states lies in shells that aren't named, such as most elements' outer s, or in no orbital, as between the atoms. At the Fermi level it is so large that the named shells are a poor description. Most metals' empty p shells aren't projected on, so their neighbours' counts and shares take in part of that weight."]}, "run_times": {"this_property": ["Our DFT code, r²SCAN single point with density of states (6 atoms, 847 k-points, 5,200-point k-mesh for the density of states): 26 s on 16 vCPUs (AMD EPYC)."]}}